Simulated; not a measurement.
{"series": "CH3C(CH)C(CH2)CH2* → CH3C(C)C(CH2)CH2* + H*, on the clean faces of conductors", "what_changes": "the face", "about": "These values are gathered from the members' own records, and the series may have further members that aren't given here. A pair of members is compared in the methods that have both. The methods disagree on it if two put it in opposite orders, each by more than any stated margin, and it's otherwise too close to tell if one is within that margin. Signs are counted likewise. A percentage is null where the mean size is within the margin. Agreement between methods doesn't show that they're right.", "quantities": [{"quantity": "the reaction's energy, in eV", "methods_and_checks": ["Plane-wave PAW DFT. rev-vdW-DF2 made the structures and vibrations, from starts that learned potentials proposed, and r²SCAN+rVV10, optB88-vdW and RPBE are single points on those structures. optB88-vdW is close kin to rev-vdW-DF2, so their agreement shows little, and RPBE has no dispersion, so it binds large fragments too weakly. A star marks what is adsorbed. Each fragment is alone in its cell on a clean face, where a film that grows is crowded and rough. Energies are electronic, with no zero-point energy unless they say so. Against 9 binding energies of H, O and small molecules on Ru, Rh and Ir, derived from measurements, the mean absolute error was 0.33 eV (29% of the mean size) in rev-vdW-DF2, 0.49 (43%) in r²SCAN+rVV10, 0.33 (29%) in optB88-vdW and 0.29 (25%) in RPBE. In rev-vdW-DF2, all of them were too strong. RPBE's error is mostly that of NH₃ and two alkanes, which it binds too weakly or not at all. In rev-vdW-DF2, 7 differences between them of over 0.2 eV (0.61 on average) were 25% off, and 100% had the right sign. So rev-vdW-DF2 missed our pass mark (0.2 eV and 25%, with differences under 50% off and 85% right in sign). Trends between faces are barely tested. No measured case had a halogen, a precursor or a large ligand, or was on Mo or a compound."], "members": [{"member": "Ru(10-15)", "rev-vdW-DF2": -0.64, "r²SCAN+rVV10": -0.74, "optB88-vdW": -0.61, "RPBE": -0.49}, {"member": "RuAl(100)", "rev-vdW-DF2": 0.9, "r²SCAN+rVV10": 0.9, "optB88-vdW": 0.98, "RPBE": 1.22}], "agreement": {"margin": 0.05, "all methods but RPBE": {"on_each_member's_sign": {"agree": 2, "disagree": 0}, "on_each_pair's_order": {"agree": 1, "disagree": 0}}, "all methods": {"on_each_member's_sign": {"agree": 2, "disagree": 0}, "on_each_pair's_order": {"agree": 1, "disagree": 0}}, "r²SCAN+rVV10 against rev-vdW-DF2": {"on_each_member's_sign": {"agree": 2, "disagree": 0}, "on_each_pair's_order": {"agree": 1, "disagree": 0}, "mean_difference": -0.05, "mean_absolute_difference_as_percent_of_the_mean_size": 6.5, "mean_absolute_difference_in_changes_between_members_as_percent_of_their_mean_size": 6.5}, "optB88-vdW against rev-vdW-DF2": {"on_each_member's_sign": {"agree": 2, "disagree": 0}, "on_each_pair's_order": {"agree": 1, "disagree": 0}, "mean_difference": 0.055, "mean_absolute_difference_as_percent_of_the_mean_size": 7.1, "mean_absolute_difference_in_changes_between_members_as_percent_of_their_mean_size": 3.2}, "RPBE against rev-vdW-DF2": {"on_each_member's_sign": {"agree": 2, "disagree": 0}, "on_each_pair's_order": {"agree": 1, "disagree": 0}, "mean_difference": 0.235, "mean_absolute_difference_as_percent_of_the_mean_size": 30.5, "mean_absolute_difference_in_changes_between_members_as_percent_of_their_mean_size": 11.0}}}, {"quantity": "the barrier, as the rise from the reactants to the highest of them, the top and the products, in eV", "methods_and_checks": ["Plane-wave PAW DFT. rev-vdW-DF2 made the structures and vibrations, from starts that learned potentials proposed, and r²SCAN+rVV10, optB88-vdW and RPBE are single points on those structures. optB88-vdW is close kin to rev-vdW-DF2, so their agreement shows little, and RPBE has no dispersion, so it binds large fragments too weakly. A star marks what is adsorbed. Each fragment is alone in its cell on a clean face, where a film that grows is crowded and rough. Energies are electronic, with no zero-point energy unless they say so. Against 15 barriers of small molecules on Ru, Rh, Ir and NiAl, derived from measurements (three are those of functionals that match molecular beams, one of them RPBE), the mean absolute error was 0.41 eV (46% of the mean size) in rev-vdW-DF2, 0.50 (55%) in r²SCAN+rVV10, 0.35 (39%) in optB88-vdW and 0.16 (18%) in RPBE. On average rev-vdW-DF2 put the 7 from the gas 0.56 eV (77%) too low, the 5 splittings on the surface 0.29 eV (31%) too low and the 3 recombinations 0.28 eV (22%) too high. In rev-vdW-DF2, 29 differences between them of over 0.2 eV (0.87 on average) were 58% off, and 86% had the right sign. So rev-vdW-DF2 missed our pass mark (0.2 eV and 25%, with differences under 50% off and 85% right in sign). RPBE met it. Trends between faces are barely tested. No measured case had a halogen, a precursor or a large ligand, or was on Mo or a silicide."], "members": [{"member": "Ru(10-15)", "rev-vdW-DF2": 0.16, "r²SCAN+rVV10": 0.11, "optB88-vdW": 0.23, "RPBE": 0.33}, {"member": "RuAl(100)", "rev-vdW-DF2": 1.49, "r²SCAN+rVV10": 1.6, "optB88-vdW": 1.58, "RPBE": 1.81}], "agreement": {"margin": 0.05, "all methods but RPBE": {"on_each_member's_sign": {"agree": 2, "disagree": 0}, "on_each_pair's_order": {"agree": 1, "disagree": 0}}, "all methods": {"on_each_member's_sign": {"agree": 2, "disagree": 0}, "on_each_pair's_order": {"agree": 1, "disagree": 0}}, "r²SCAN+rVV10 against rev-vdW-DF2": {"on_each_member's_sign": {"agree": 2, "disagree": 0}, "on_each_pair's_order": {"agree": 1, "disagree": 0}, "mean_difference": 0.03, "mean_absolute_difference_as_percent_of_the_mean_size": 9.7, "mean_absolute_difference_in_changes_between_members_as_percent_of_their_mean_size": 12.0}, "optB88-vdW against rev-vdW-DF2": {"on_each_member's_sign": {"agree": 2, "disagree": 0}, "on_each_pair's_order": {"agree": 1, "disagree": 0}, "mean_difference": 0.08, "mean_absolute_difference_as_percent_of_the_mean_size": 9.7, "mean_absolute_difference_in_changes_between_members_as_percent_of_their_mean_size": 1.5}, "RPBE against rev-vdW-DF2": {"on_each_member's_sign": {"agree": 2, "disagree": 0}, "on_each_pair's_order": {"agree": 1, "disagree": 0}, "mean_difference": 0.245, "mean_absolute_difference_as_percent_of_the_mean_size": 29.7, "mean_absolute_difference_in_changes_between_members_as_percent_of_their_mean_size": 11.3}}}]}